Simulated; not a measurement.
{"formula": "AgAsSe3F6", "space_group": "C2/m", "property": "one free layer's structure and bands, and the energy to peel it off the crystal", "method": {"name": "r²SCAN+rVV10, with HSE06 for the gap that is marked so", "program": "dft", "known_error": "In our tests its exfoliation energies lay within the wide scatter of measurements for three crystals and 35% under the one measurement for a fourth, the gaps of 11 monolayers were on average a fifth narrower than tunnelling spectra give on a substrate (which itself narrows them), and the ionisation energies of three dichalcogenides were within 0.15 eV of the usual values on a substrate, so that with the narrow gaps their affinities came out 0.4 to 0.6 eV too large, while wide-gap BN's ionisation energy was 1.5 eV too small. Those tests were all without HSE06."}, "notes": ["Here k is in the reciprocal vectors of the layer's cell.", "The layer's values leave out spin–orbit coupling.", "The shortest contact between the crystal's layers is F–F.", "The layer was relaxed with about 14 Å of vacuum between its images, keeping its symmetry, and wasn't tested for distortions or unstable vibrations. Its cell is converged to about 0.3% by its stress, with any steps made between relaxations in fixed cells.", "The space group and the ground state are the bulk crystal's, as are the sizes of the errors in the later notes, though their warnings about the method hold for the layer too.", "The remaining notes are on the crystal's structure and ground state.", "r²SCAN+rVV10 puts Cu's and Ag's filled d levels too high, so such a compound's gap is typically 1 to 2 eV too narrow, and can close."], "caution": "Some of these results are doubtful; see the notes after them.", "structure": {"free_layer": {"layer_group_in_its_standard_setting": "p112/m", "cell": {"a": 5.131, "b": 9.175, "gamma": 92.45}, "columns": ["element", "x", "y", "height_Å"], "atoms": [["Ag", 0.0, 0.0, 0.0], ["Ag", 0.5, 0.5, 0.0], ["As", 0.0, 0.5, -2.678], ["As", 0.0, 0.5, 2.678], ["Se", 0.4042, 0.1135, -1.827], ["Se", 0.5958, 0.8864, -1.827], ["Se", 0.3665, 0.7751, 0.0], ["Se", 0.6335, 0.2249, 0.0], ["Se", 0.4042, 0.1135, 1.827], ["Se", 0.5958, 0.8864, 1.827], ["F", 0.1162, 0.3831, -3.842], ["F", 0.8838, 0.6169, -3.842], ["F", 0.2965, 0.5985, -2.579], ["F", 0.7035, 0.4015, -2.579], ["F", 0.1141, 0.3851, -1.384], ["F", 0.8859, 0.6149, -1.384], ["F", 0.1141, 0.3851, 1.384], ["F", 0.8859, 0.6149, 1.384], ["F", 0.2965, 0.5985, 2.579], ["F", 0.7035, 0.4015, 2.579], ["F", 0.1162, 0.3831, 3.842], ["F", 0.8838, 0.6169, 3.842]], "relaxed_in": "r²SCAN+rVV10"}, "bulk_crystal": {"cell": {"a": 9.196, "b": 15.287, "c": 5.228, "beta": 92.59}, "sites": [["Ag", "2a", 0, 0, 0], ["Ag", "2d", 0, 0.5, 0.5], ["As", "4g", 0, 0.3244, 0], ["Se", "4i", 0.2249, 0, 0.6195], ["Se", "8j", 0.1099, 0.1184, 0.3949], ["F", "8j", 0.099, 0.3278, 0.2906], ["F", "8j", 0.1123, 0.2445, 0.8837], ["F", "8j", 0.1148, 0.4066, 0.887]], "relaxed_in": "r²SCAN+rVV10", "starting_structure": "a measured one from the Crystallography Open Database"}}, "values": {"exfoliation_energy_meV_per_Å2": 25.2, "exfoliation_energy_meV_per_atom": 55, "layer_band_gap_eV": 1.83, "layer_gap_is_direct": null, "layer_least_direct_gap_eV": 1.85, "layer_least_direct_gap_at": "Γ", "layer_band_gap_hse06_eV": 2.74, "layer_ionisation_energy_eV": 7.28, "layer_electron_affinity_eV": 5.45, "layer_magnetic_order": "none", "layer_thickness_between_outermost_nuclei_Å": 7.68, "layer_strain_when_freed_percent": {"least": -1.9, "greatest": -0.2}, "layer_spacing_in_the_crystal_Å": 7.64, "shortest_contact_between_layers_Å": 2.76}, "ground_state": {"method": "r²SCAN+rVV10", "program": "dft", "energy_above_hull_meV_per_atom": 0, "magnetic_order": "none"}, "notes_on_the_results": {"notes": ["The layer's gap comes out indirect, with its valence top at Γ and its conduction bottom at a point near k = (0.12, −0.23), but by under 0.1 eV, too little for the method to settle.", "In HSE06, by the DFT code, at the same positions and without spin–orbit coupling, the layer's gap is 2.74 eV, direct or nearly so. The crystal's gap in HSE06 is 2.74 eV."]}, "run_times": {"this_property": ["r²SCAN+rVV10 single point, 8 runs (22 atoms): from 9 s to 16 s (both of those: 60 k-points) on 16 vCPUs, summing to 1.8 min.", "r²SCAN+rVV10 relaxation in a fixed cell, 7 runs (22 atoms, 15 k-points, cell with vacuum): from 15 s (5 steps) to 21 s (8 steps) on 16 vCPUs (AMD EPYC), summing to 2.1 min.", "r²SCAN+rVV10 single point with band energies, 2 runs (22 atoms, 15 k-points, cell with vacuum): 21 s (bands at 21 k-points) and 33 s (bands at 47 k-points) on 16 vCPUs (AMD EPYC).", "HSE06 single point with band energies (22 atoms, 6 k-points, bands at 2 k-points, cell with vacuum): 34 s on 32 vCPUs (AMD EPYC).", "HSE06 single point with band energies (22 atoms, 36 k-points, bands at 2 k-points): 53 s on 16 vCPUs (AMD EPYC).", "Together these used 1.8 vCPU-hours."]}}